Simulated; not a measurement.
{"formula": "Sc2Pd2Ge3", "space_group": "Cmcm", "property": "Bader charges", "method": {"name": "r²SCAN, with Bader's analysis of the density", "program": "our DFT code", "known_error": "In our tests on over 100 crystals, our DFT code's and VASP's mean charges of an element differed by 0.01 e in the median, and by about 0.3 e at most, in perchlorates, where our DFT code's match a calculation with all the electrons."}, "notes": ["Sites are numbered by element in the order of the structure's list, and are given only where an element's atoms differ by 0.05 e or more.", "A Bader charge is not an oxidation state: in a salt it's usually smaller, and in an alloy it also counts how the atoms share the space.", "Our own script averages the atoms' charges, and gives any maximum of the density on a bond between two like atoms of a non-metal or metalloid to those atoms.", "Electrons between the atoms, as in an electride, count as an atom's unless the density has a maximum there."], "structure": {"cell": {"a": 4.027, "b": 17.623, "c": 6.926}, "sites": [["Sc", "4c", 0, 0.0525, 0.25], ["Sc", "4c", 0, 0.8462, 0.25], ["Pd", "8f", 0, 0.306, 0.5472], ["Ge", "4c", 0, 0.224, 0.25], ["Ge", "8f", 0, 0.4372, 0.0675]], "relaxed_in": "r²SCAN", "starting_structure": "a calculated one from the Alexandria database"}, "values": {"mean_charges_e": {"Sc": 1.57, "Pd": -0.69, "Ge": -0.59}, "charges_of_unlike_sites_e": {"Ge1": -0.03, "Ge2": -0.87}, "mean_basin_volumes_Å3": {"Sc": 12.0, "Pd": 18.8, "Ge": 20.4}}, "ground_state": {"method": "r²SCAN", "program": "our DFT code", "energy_above_hull_meV_per_atom": 64, "magnetic_order": "none"}, "run_times": {"this_property": ["Our DFT code, r²SCAN single point with Bader charges (14 atoms, 360 k-points): 55 s on 16 vCPUs (Intel Xeon)."]}}